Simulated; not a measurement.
{"formula": "Bi4GeS7", "space_group": "Cm", "property": "refractive index and optical absorption", "method": {"name": "r²SCAN with spin–orbit coupling, by independent particles, with the shift that would give HSE06's gap without the coupling, and without excitons, local fields or phonons", "program": "dft", "known_error": "In our tests it missed 15 measured gaps of compounds of Tl, Pb or Bi by 0.4 eV on average, mostly too low, and eight refractive indices were 4% too high."}, "notes": ["Each transition is smeared by 0.1 eV, which limits how well an onset is placed.", "The remaining notes are on the crystal's structure and ground state.", "The ground state's two gaps alone don't show whether spin–orbit coupling has inverted the bands.", "Without spin–orbit coupling, the gap in r²SCAN+rVV10 of a compound of Pb, Bi or Po can be far wider than the real one, as it is in PbTe and Bi₂Te₃.", "With spin–orbit coupling a gap in r²SCAN+rVV10 is usually too narrow, unless the bands are inverted, so it needn't be nearer the real one than the gap without."], "caution": "Some of these results are doubtful; see the notes after them.", "structure": {"cell": {"a": 12.954, "b": 3.948, "c": 11.982, "beta": 105.05}, "sites": [["Bi", "2a", 0, 0, 0], ["Bi", "2a", 0.1419, 0, 0.426], ["Bi", "2a", 0.3061, 0, 0.1527], ["Bi", "2a", 0.6611, 0, 0.7484], ["Ge", "2a", 0.8962, 0, 0.5712], ["S", "2a", 0.0243, 0, 0.7722], ["S", "2a", 0.2789, 0, 0.6389], ["S", "2a", 0.3456, 0, 0.9436], ["S", "2a", 0.5272, 0, 0.5316], ["S", "2a", 0.662, 0, 0.0276], ["S", "2a", 0.7525, 0, 0.3532], ["S", "2a", 0.9615, 0, 0.2131]], "relaxed_in": "r²SCAN+rVV10", "starting_structure": "a calculated one from the Alexandria database"}, "values": {"refractive_index_at_long_wavelengths": 4.04, "electronic_permittivity": 16.3, "refractive_index_at_589_nm": 4.34, "refractive_index_at_589_nm_by_polarisation": {"at 11° from c": 4.16, "along b": 4.52, "at 26° from a": 4.38}, "birefringence_at_long_wavelengths": 0.695, "birefringence_at_589_nm": 0.366, "abbe_number": null, "onset_of_direct_absorption_at_1_per_μm_eV": 0.94, "onset_above_band_gap_eV": 0.34, "onset_of_direct_absorption_at_10_per_μm_eV": 1.4, "direct_absorption_at_589_nm_per_μm": 33, "efficiency_of_an_ideal_solar_cell_0.5_μm_thick_by_direct_absorption_percent": 15.8}, "ground_state": {"method": "r²SCAN+rVV10", "program": "dft", "energy_above_hull_meV_per_atom": 49, "magnetic_order": "none"}, "notes_on_the_results": {"notes": ["Every transition is moved up by 0.27 eV, which without the coupling would make the least direct gap 1.31 eV, as in HSE06. The coupling narrows r²SCAN's least direct gap by 0.62 eV, to 0.43 eV, which the shift makes 0.69 eV. It narrows r²SCAN's band gap by 0.71 eV, and the same change turns the 1.31 eV in HSE06 into 0.60 eV.", "Some polarisation reaches 1 per μm at 0.82 eV, and at 1.09 eV all of them do, a spread of 0.27 eV. The first polarisation lies at 10° from a and the last nearly perpendicular to the ab plane, 77° apart.", "Up to 8 eV, the mean ε₂, smoothed, has a peak of 21 at 3.0 eV.", "Light of 589 nm lies above the direct gap, so the index there is the real part of a complex one, which we haven't tested and which can change fast with the wavelength. The mean index doesn't rise from 656 nm to 486, where it is 4.54 and 4.43, so it has no Abbe number.", "Sunlight (AM1.5G) offers 62.3 mA/cm² above the band gap of 0.60 eV, of which a film 500 nm thick on a mirror, with no reflection at its front, absorbs 52.7 by direct transitions. With only the radiative loss of a perfect absorber with that gap, a film's efficiency would be 15.8%.", "Without the coupling, by the same functional and shift, absorption would reach 1 per μm at 1.59 eV, which is 0.28 eV above its band gap of 1.31 eV; the spread between polarisations would be 0.22 eV; at 589 nm the absorption would be 18 per μm and the index 4.67; a film's efficiency would be 26.6%.", "The coupling could be strong enough here to have inverted the bands, which this crystal's symmetry wouldn't show. If it has, this isn't an ordinary insulator's spectrum.", "The remaining notes are on the crystal's structure and ground state.", "The crystal's relaxation moved far from the starting structure.", "The crystal's strongest bonds, judged by their lengths, formed layers before its relaxation, and now form a three-dimensional network."]}, "run_times": {"this_property": ["r²SCAN single point, 2 runs (12 atoms): 11 s (36 k-points) and 24 s (150 k-points) on 4 vCPUs (AMD EPYC).", "r²SCAN single point with band energies (12 atoms, 36 k-points, bands at 100 k-points): 16 s on 16 vCPUs (AMD EPYC).", "r²SCAN single point with band energies, 2 runs (12 atoms, 36 k-points): 20 s (bands at 40 k-points) and 24 s (bands at 47 k-points) on 4 vCPUs (AMD EPYC).", "HSE06 single point with band energies (12 atoms, 81 k-points, bands at 6 k-points): 59 s on 16 vCPUs (AMD EPYC).", "r²SCAN+SOC single point with band energies (12 atoms, 36 k-points, with a search for the band edges over many further k-points): 25 s on 16 vCPUs (AMD EPYC).", "r²SCAN+SOC ground state and band symmetries (12 atoms, 72 k-points): 54 s on 16 vCPUs (AMD EPYC).", "r²SCAN+SOC single point with independent-particle optics (12 atoms, 144 k-points, 1,152-point k-mesh for the optics, 110 empty bands): 39 min on 16 vCPUs (AMD EPYC).", "r²SCAN single point with independent-particle optics (12 atoms, 144 k-points, 1,152-point k-mesh for the optics, 55 empty bands): 2.8 min on 16 vCPUs (AMD EPYC).", "r²SCAN single point with independent-particle optics (12 atoms, 80 k-points, 55 empty bands): 7.2 min on 4 vCPUs (AMD EPYC).", "Together these used 12 vCPU-hours."]}}